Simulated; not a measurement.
{"fragment": "HCN", "formula": "CHN", "face": "Al₃Ta(110)", "about": "Part of a network of reactions for the thermal atomic layer deposition of Al3Ta on itself. The slab was cut from the crystal at rev-vdW-DF2's lattice (a = 3.846, c = 8.550 Å), and is 8.1 Å thick, with its lowest 57% of atoms held and Al outermost. In rev-vdW-DF2 it had the lowest surface energy of 23 endings of 9 low-index faces that aren't polar, each in its smallest cell, at chemical potentials midway between those of the film's equilibria with its two neighbouring solids. In rev-vdW-DF2's tests of this slab with Cl, CO and an adatom, a finer k-mesh than the energies' moved an energy of adsorption by up to 0.01 eV (0.7%), a wider cell (where the site was the same) by 0.01 eV (0.6%), and more held layers by 0.04 eV (2.3%), where the percentages are of those energies' mean size.", "method": "Plane-wave PAW DFT. rev-vdW-DF2 made the structures and vibrations, from starts that learned potentials proposed, and r²SCAN+rVV10, optB88-vdW and RPBE are single points on those structures. optB88-vdW is close kin to rev-vdW-DF2, so their agreement shows little, and RPBE has no dispersion, so it binds large fragments too weakly. A star marks what is adsorbed. Each fragment is alone in its cell on a clean face, where a film that grows is crowded and rough. Energies are electronic, with no zero-point energy unless they say so. The slab is Al66Ta18, with its lowest 48 atoms held, in a cell of 1.40 nm² by 25 Å, with a dipole correction. Its k-mesh is 2×2 shifted for structures and 3×3 for energies, which are extrapolated from a Gaussian smearing of 0.2 eV. Each energy had a search for lower electronic states. rev-vdW-DF2's also tested for a magnet, and the other methods have spin only where it found one. Free molecules and solids were relaxed in rev-vdW-DF2 too, in cells and meshes of their own, and each method has one cutoff for them and the slab. Atoms count as bonded within 1.22 times the sum of their covalent radii plus 0.1 Å, and hollows of different stacking aren't told apart. Wavenumbers are with the slab held still, so by the reduced mass the stretch of a bond to one of its atoms is too low, by up to about half where that atom is much the lighter.", "search": "The learned potential PET-MAD relaxed 40 starts, which were made by docking it at random sites. It then tried 16 changes to the lowest. Another learned potential relaxed 96 more starts. DFT relaxed 5 of the proposed structures.", "known_errors": ["Against 9 binding energies of H, O and small molecules on Ru, Rh and Ir, derived from measurements, the mean absolute error was 0.33 eV (29% of the mean size) in rev-vdW-DF2, 0.49 (43%) in r²SCAN+rVV10, 0.33 (29%) in optB88-vdW and 0.29 (25%) in RPBE. In rev-vdW-DF2, all of them were too strong. RPBE's error is mostly that of NH₃ and two alkanes, which it binds too weakly or not at all. In rev-vdW-DF2, 7 differences between them of over 0.2 eV (0.61 on average) were 25% off, and 100% had the right sign. So rev-vdW-DF2 missed our pass mark (0.2 eV and 25%, with differences under 50% off and 85% right in sign). Trends between faces are barely tested. No measured case had a halogen, a precursor or a large ligand, or was on Mo or a compound.", "A random 75 early fragments were searched again, about three times as hard and from another seed. In rev-vdW-DF2 that found a state over 0.1 eV lower (3% of a mean formation energy) in 6 of them, by at most 0.8 eV. The larger ones among them had had about 50 to 65 starts on PET-MAD, where later ones have 112."], "first_starts_that_became_something_else_on_PET-MAD": {"CN* + H*": 1}, "adsorption_energy_eV": {"reaction": "HCN(g) → HCN*", "rev-vdW-DF2": -1.33, "r²SCAN+rVV10": -1.38, "optB88-vdW": -1.31, "RPBE": -0.58, "range": "0.80 eV, 70% of their mean size (0.07 eV without RPBE)", "signs": "agree"}, "formation_energy_eV": {"reaction": "CH4(g) + NH3(g) → HCN* + 3 H2(g)", "rev-vdW-DF2": 1.88, "r²SCAN+rVV10": 2.21, "optB88-vdW": 1.79, "RPBE": 2.62, "range": "0.83 eV, 39% of their mean size (0.42 eV without RPBE)", "signs": "agree"}, "desorption": {"about": "Whole, by detailed balance with an ideal gas, assuming that every collision sticks with no barrier, on 15 sites a nm². It may react sooner. The adsorbate's atoms vibrate harmonically on a rigid slab, with imaginary modes and those under 50 cm⁻¹ raised to that, which understates the entropy of what is loosely bound.", "°C": [200, 300, 400], "rev-vdW-DF2_zero_point_change_on_adsorbing_eV": 0.04, "free_energy_of_adsorption_at_10_Pa_eV": {"rev-vdW-DF2": [-0.09, 0.18, 0.44], "r²SCAN+rVV10": [-0.13, 0.13, 0.39], "optB88-vdW": [-0.06, 0.2, 0.46], "RPBE": [0.67, 0.93, 1.19]}, "log10_rate_constant_per_s": {"rev-vdW-DF2": [3.3, 5.7, 7.4], "r²SCAN+rVV10": [2.8, 5.3, 7.0], "optB88-vdW": [3.5, 5.9, 7.6], "RPBE": [11.3, 12.3, 13.0], "range": [8.5, 7.0, 6.0], "range_without_RPBE": [0.7, 0.6, 0.6]}}, "in_rev-vdW-DF2": {"bonded": "C to 2 Al and 1 Ta; N to 2 Al and 1 Ta", "bonds_to_the_slab_Å": {"C1–Al(s)": [2.07, 2.49], "C1–Ta(s)": [2.38], "N3–Al(s)": [1.91, 1.97], "N3–Ta(s)": [2.27]}, "own_bonds_Å": {"C1–H2": 1.12, "C1–N3": 1.43}, "bader_charge_e": -2.44, "bader_charges_e": {"C1": -0.66, "H2": -0.03, "N3": -1.75}, "work_function_eV": {"clean": 4.01, "with_it": 4.04}, "d_band_centre_of_the_bonded_atoms_when_clean_eV": 0.47, "largest_move_of_a_slab_atom_Å": 0.33, "wavenumbers_cm-1": "274 380 404 454 520 718 949 1157 2766", "poses_and_their_eV_above_it_on_the_structures_mesh": [["C to 2 Al and 1 Ta; N to 2 Al and 1 Ta", 0.0], ["C to 1 Al and 1 Ta; N to 2 Al and 1 Ta", 0.01], ["C to 1 Al and 1 Ta; N to 2 Al", 0.31], ["C to 2 Al; N to 2 Al and 1 Ta", 0.49]], "structure_Å": "C1 0.00 0.00 1.02; H2 0.82 0.32 1.71; N3 0.05 -1.41 0.76; Ta(s) 0.17 -0.47 -1.30; Al(s) -1.25 1.44 0.23; Al(s) 1.56 1.61 -0.06; Al(s) 1.55 -2.49 0.10; Al(s) -1.34 -2.52 0.07"}, "run_times": ["a search for a fragment's poses with the learned potential PET-MAD (87 atoms): 236 s on 16 vCPUs (Intel Xeon).", "relaxations with a learned potential, and not DFT (87 atoms): 13 s on one shared H100.", "rev-vdW-DF2 relaxation of a slab, 6 runs (84 to 87 atoms): 35 to 221 s each on 16 vCPUs (AMD EPYC, Intel Xeon).", "rev-vdW-DF2 single point on a slab, with a search for lower electronic states, 4 runs (84 to 87 atoms): 18 to 266 s each on 16 vCPUs (AMD EPYC, Intel Xeon).", "r²SCAN+rVV10 single point on a slab, with a search for lower electronic states, 2 runs (84 to 87 atoms): 126 to 144 s each on 16 vCPUs (AMD EPYC).", "optB88-vdW single point on a slab, with a search for lower electronic states, 2 runs (84 to 87 atoms): 29 to 42 s each on 16 vCPUs (AMD EPYC).", "RPBE single point on a slab, with a search for lower electronic states, 2 runs (84 to 87 atoms): 28 to 31 s each on 16 vCPUs (AMD EPYC).", "rev-vdW-DF2 force constants of an adsorbate by finite differences in the DFT code (87 atoms): 241 s on 16 vCPUs (AMD EPYC)."]}